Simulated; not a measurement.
{"formula": "Nb5Sb", "space_group": "Cmmm", "property": "optical response and colour of a metal", "method": {"name": "r²SCAN", "program": "dft", "known_error": "In our tests on 21 metals, its reflectance near 633 nm missed the measured one by 4 percentage points in the median, but by 19 to 28 in copper, TiN and AuAl₂, and in an earlier test by 38 in VN."}, "notes": ["The spectrum is that of independent particles, without local fields or spin–orbit coupling. The free electrons' damping isn't calculated, but taken as 0.1 eV. The transitions between bands are smeared by 0.1 eV, and their lifetimes, which would smooth peaks and dips, are left out.", "A reflectance is a flat surface's at normal incidence, and the colour is that of its mirror reflection in daylight. They and ε are means over polarisations. The film is free-standing and has that mean ε, and the sunlight is AM1.5G. The sphere is far smaller than the wavelength, and a value for a range is a mean over photon energy. The dip is the lowest clear local minimum from 390 to 750 nm, and its place is only rough.", "The lowest plasmon is taken as the first energy at which ε₁ rises through zero with an ε₂ under 2, or under 5 if that zero is sharp. The strongest peak of energy loss can lie far higher. Over 8 eV ε₁ often grazes zero, so the plasmon can be many eV wide, and another zero could have counted. Its energy hasn't been tested against measurement."], "values": {"unscreened_plasma_energy_of_free_electrons_eV": 3.65, "least_unscreened_plasma_energy_over_polarisations_eV": 3.24, "polarisation_of_plasmon_and_onset": "along c", "lowest_plasmon_eV": 20.21, "interband_onset_eV": null, "reflectance_percent": {"450 nm": 51, "550 nm": 54, "633 nm": 62, "650 nm": 62}, "permittivity_at_633_nm": {"ε1": -4.8, "ε2": 28}, "dip_in_reflectance": {"wavelength_nm": 440, "reflectance_percent": 50}, "interband_ε2": {"0.5 eV": 77, "0.75 eV": 57, "1 eV": 47, "1.25 eV": 46, "1.5 eV": 39, "2 eV": 26, "3 eV": 20, "5 eV": 14}, "plasmonic_quality_−ε1/ε2_at_633_nm": 0.17, "colour_CIELAB": {"L*": 79, "a*": 4, "b*": 5, "C*": 6}, "sunlight_absorbed_by_an_opaque_piece_percent": 39, "daylight_through_a_10_nm_film_percent": 20, "width_of_hyperbolic_range_eV": 0.0, "absorption_of_a_small_sphere_in_water_um2_per_um3": {"400 to 700 nm": 11, "700 to 1350 nm": 3.5}, "mean_interband_ε2_from_800_to_2500_nm": 51}, "structure": {"cell": {"a": 4.584, "b": 13.74, "c": 3.522}, "sites": [["Nb", "2a", 0, 0, 0], ["Nb", "4i", 0, 0.3275, 0], ["Nb", "4j", 0, 0.162, 0.5], ["Sb", "2c", 0.5, 0, 0.5]], "relaxed_in": "r²SCAN", "starting_structure": "a calculated one from the Alexandria database"}, "ground_state": {"method": "r²SCAN", "program": "dft", "energy_above_hull_meV_per_atom": 80, "magnetic_order": "none"}, "notes_on_the_results": {"notes": ["The free electrons' plasma energy is 3.65 eV (3.2 along a, 3.4 along b and 4.3 along c). The plasmon is given for light polarised along c, where the crystal conducts best. That polarisation's ε₁ first rises through zero at 0.92 eV, but with an ε₂ of 47 that is too damped to count as a plasmon. The lowest zero that is sharp, or has little loss, is the plasmon at 20.21 eV.", "For light polarised along c, the ε₂ of the transitions between bands is already over 1 at 0.3 eV, the lowest energy that is looked at, so no onset is given. A clear window, in which it stays under 1 just above the plasmon, is looked for only where the plasmon lies under 5 eV.", "At 633 nm, depending on the polarisation, it reflects 63% along a, 60% along b and 63% along c, a contrast of 3 points.", "The absorption of a small sphere of it in water has no strong, clear peak between 0.5 and 5 eV, but rises to 38 μm² per μm³ by 5 eV. The sphere's plasmon needs ε₁ near −3.5 and a small ε₂.", "From 1.32 eV to 1.82 eV, ε₁ is negative for one polarisation and positive for another, and that is the widest of several such stretches. But to count as hyperbolic it has to be larger in size than ε₂ in both, and no such range is 0.05 eV wide. Within that stretch it comes nearest at 1.56 eV, where ε is 3.9 + 37i along a, −4.4 + 39i along b and −3.9 + 39i along c."]}, "run_times": {"this_property": ["r²SCAN single point with independent-particle optics (6 atoms, 560 k-points, 140-point k-mesh for the optics, 99 bands, k·p interpolation between the k-points): 48 s on 4 vCPUs (AMD EPYC)."]}}